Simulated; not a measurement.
{"formula": "Y2CrGaC", "space_group": "P4/mmm", "property": "magnetocrystalline anisotropy and orbital moments", "method": {"name": "r²SCAN with spin–orbit coupling, in the projected form, by second variation, summed by tetrahedra", "program": "dft", "known_error": "On 20 ferromagnetic metals in our tests, given their measured structures and orders, it had the measured easy direction for 16 and the anisotropy constant within a factor of two for 10, but another order can reverse its sign. r²SCAN has no unique form for spins that can tilt. On 60 random magnets with small cells, in the DFT code but with smearing, older PAW data and coarser k-meshes, the spin–orbit part in its multicollinear form, which we trust less, differed from the projected form's by a median of 21%, and had the other sign for 6. In the projected form, second variation came within 10% of self-consistent runs for 56 of the 58 of those that had both."}, "notes": ["The anisotropy is for 0 K, and includes the dipolar energy. We haven't tested the orbital moments against measurements.", "The remaining notes are on the crystal's structure and ground state.", "r²SCAN puts the magnetic metals Cr, Fe and Co too low in energy beside many of their compounds, so one that has been made can seem unstable, most of all where that element is among its competing phases.", "r²SCAN can give a metal moments that are too large, or that the real one lacks, and can choose the wrong order."], "structure": {"cell": {"a": 4.958, "c": 3.918}, "sites": [["Y", "2e", 0, 0.5, 0.5], ["Cr", "1a", 0, 0, 0], ["Ga", "1c", 0.5, 0.5, 0], ["C", "1b", 0, 0, 0.5]], "relaxed_in": "r²SCAN", "starting_structure": "a calculated one from the Alexandria database"}, "values": {"anisotropy_constant_MJ_per_m3": -0.36, "anisotropy_energy_meV_per_magnetic_atom": -0.22, "easy_plane_at_right_angles_to": "c", "direction_is_clear_of_the_k_point_error": true, "orbital_moments_μB": {"spins along c": {"Cr": -0.015}, "spins along a": {"Cr": -0.019}}}, "ground_state": {"method": "r²SCAN", "program": "dft", "energy_above_hull_meV_per_atom": 52, "magnetic_order": "antiferromagnetic"}, "notes_on_the_results": {"notes": ["In the calculated order, spins are parallel out to 3.92 Å, and opposed in all of the Cr–Cr pairs at 4.96 Å and in all at 6.32 Å. The real crystal's pattern can be another.", "Spin–orbit coupling is added to the collinear state by second variation. In r²SCAN the spin moments within atomic spheres are Cr ±2.34, C ±0.24 μB.", "The spins lie in the plane at right angles to c. Along c they cost 0.219 meV per magnetic atom more, so K = −0.363 MJ/m³, to within about 0.017 from the k-points and how they are summed.", "In meV per magnetic atom, the energy along a less that along c is made of −0.206 from spin–orbit coupling in second variation with smearing, −0.021 from removing the smearing and +0.008 from the dipolar fields between the atoms (without a sample's shape). Half the change in each element's spin–orbit energy is Y +0.015, Cr −0.229, Ga +0.002, C +0.002. That splits what two elements cause together equally between them, and would add up to the first part if second order were exact.", "Orbital moments are means over a site's atoms, projected on orthogonalised (Löwdin) atomic orbitals, in second variation, and positive where parallel to the atom's spin.", "The dipolar part is summed over the spin density of the run without spin–orbit coupling. It leaves out each atom's field on itself, taking an atom to be all the points that lie nearest to it. With touching spheres as the atoms, it would be −0.026 meV per magnetic atom, in place of +0.008.", "In its projected form, r²SCAN sees the spin density only along the direction that is being tested, so a tilt of the spins away from that direction has no exchange field.", "The finest k-mesh has 2,000 points. The directions' energies are summed on it by tetrahedra, which have no smearing but converge more slowly with the k-mesh. The density, the spin and orbital moments and the elements' shares have a Gaussian smearing of 0.1 eV. The PAW data and the cutoff, of 528 eV, are the defaults of the DFT code."]}, "run_times": {"this_property": ["r²SCAN single point (10 atoms, 250 k-points, spin-polarised): 22 s on 4 vCPUs (Intel Xeon).", "NumPy and SciPy, dipolar sum over the spin density: 8 s on 4 vCPUs (Intel Xeon).", "r²SCAN single point with force-theorem magnetic anisotropy, continued from the converged state (10 atoms, 250 k-points, 2,000-point k-mesh for the non-self-consistent bands, spin-polarised): 3.3 min on 4 vCPUs (Intel Xeon).", "Together these used 15 vCPU-minutes."]}}